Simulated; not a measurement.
{"formula": "NaBi2OsO6", "space_group": "R3", "property": "band gap", "method": {"name": "HSE06, without phonons or spin–orbit coupling", "program": "dft", "known_error": "In our one test on a magnet of a 4d or 5d metal HSE06's gap was about 2 eV wider than the measured one, and in 44 magnetic insulators of 3d metals it missed by 0.7 eV on average."}, "notes": ["Whether the gap is direct is judged in the zone of the magnetic cell, which is twice as large as the crystal's primitive cell and folds its bands.", "HSE06 with spin–orbit coupling isn't set up here for magnets.", "Spin–orbit coupling, which is left out, may change this gap.", "The remaining notes are on the crystal's structure and ground state.", "The magnetic orders were compared without spin–orbit coupling, which is strong on Os, and can change which is lowest.", "r²SCAN can choose the wrong magnetic order, or give one to a crystal that really has none."], "caution": "The crystal's structure or ground state is in some doubt; see the notes after the results.", "values": {"band_gap_eV": 2.09, "gap_type": "indirect", "least_direct_gap_eV": 2.21, "band_gap_with_spin_orbit_eV": null}, "structure": {"cell": {"a": 5.753, "c": 14.374}, "sites": [["Na", "3a", 0, 0, 0], ["Bi", "3a", 0, 0, 0.2203], ["Bi", "3a", 0, 0, 0.7253], ["Os", "3a", 0, 0, 0.5137], ["O", "9b", 0.0337, 0.7558, 0.6023], ["O", "9b", 0.0791, 0.3419, 0.1119]], "relaxed_in": "r²SCAN", "starting_structure": "a calculated one from the Alexandria database"}, "ground_state": {"method": "r²SCAN", "program": "dft", "energy_above_hull_meV_per_atom": 35, "band_gap_eV": 1.06, "band_gap_with_spin_orbit_eV": 0.73, "magnetic_order": "antiferromagnetic"}, "notes_on_the_results": {"notes": ["The remaining notes are on the crystal's structure and ground state.", "In its magnetic order, a distortion strains the crystal by up to 0.3% and shifts atoms by up to 0.02 Å, which is averaged out in the structure that is given."]}, "run_times": {"this_property": ["HSE06 single point with band energies (20 atoms, 24 k-points, bands at 7 k-points, spin-polarised): 2.4 min on 16 vCPUs (Intel Xeon)."]}}